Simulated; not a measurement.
{"formula": "CrZr2S4", "space_group": "C2/m", "property": "Bader charges", "method": {"name": "r²SCAN, with Bader's analysis of the density", "program": "our DFT code", "known_error": "In our tests on over 100 crystals, our DFT code's and VASP's mean charges of an element differed by 0.01 e in the median, and by about 0.3 e at most, in perchlorates, where our DFT code's match a calculation with all the electrons."}, "notes": ["Sites are numbered by element in the order of the structure's list, and are given only where an element's atoms differ by 0.05 e or more.", "A Bader charge is not an oxidation state: in a salt it's usually smaller, and in an alloy it also counts how the atoms share the space.", "Our own script averages the atoms' charges, and gives any maximum of the density on a bond between two like atoms of a non-metal or metalloid to those atoms.", "Electrons between the atoms, as in an electride, count as an atom's unless the density has a maximum there.", "The remaining notes are on the crystal's structure and ground state.", "Without a U, r²SCAN can turn an insulating sulfide or selenide with moments into a metal, as r²SCAN did GaV₄S₈ in our tests, though most such metals had no gap in HSE06 either.", "r²SCAN can give a metal moments that are too large, or that the real one lacks, and can choose the wrong order.", "r²SCAN puts the magnetic metals Cr, Fe and Co too low in energy beside many of their compounds, so this crystal's energy above the hull may be too high."], "structure": {"cell": {"a": 13.616, "b": 3.583, "c": 6.215, "beta": 116.79}, "sites": [["Cr", "2a", 0, 0, 0], ["Zr", "4i", 0.2587, 0, 0.2553], ["S", "4i", 0.1198, 0, 0.7989], ["S", "4i", 0.3766, 0, 0.7178]], "relaxed_in": "r²SCAN", "starting_structure": "a calculated one from the Alexandria database"}, "values": {"mean_charges_e": {"Cr": 1.19, "Zr": 1.92, "S": -1.26}, "charges_of_unlike_sites_e": {"S1": -1.22, "S2": -1.3}, "mean_basin_volumes_Å3": {"Cr": 11.0, "Zr": 13.1, "S": 24.6}}, "ground_state": {"method": "r²SCAN", "program": "our DFT code", "energy_above_hull_meV_per_atom": 8, "magnetic_order": "antiferromagnetic"}, "run_times": {"this_property": ["Our DFT code, r²SCAN single point with Bader charges (14 atoms, 324 k-points, spin-polarised): 43 s on 16 vCPUs (AMD EPYC)."]}}